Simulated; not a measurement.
{"formula": "BaV2O6", "space_group": "P-31m", "property": "refractive index and optical absorption", "method": {"name": "r²SCAN by independent particles, moved to HSE06's gap, without excitons, local fields, phonons or spin–orbit coupling", "program": "dft", "known_error": "In our tests on 54 crystals with direct gaps over 1.2 eV, it missed the refractive index measured below the gap by 3% on average, while Abbe numbers were about a quarter too high, and absorption near the edge was often only half the measured."}, "notes": ["The onsets share the error of HSE06's gap. In our tests on 25 oxides of early transition metals to which it gave 2 to 4 eV, HSE06 missed the measured gap, mostly an edge of absorption, by 0.4 eV on average, and was usually too wide.", "Coordinates of k are in the reciprocal axes of the conventional cell.", "The remaining notes are on the crystal's structure and ground state.", "The gap in r²SCAN is typically 20 to 30% too narrow, by our tests."], "values": {"refractive_index_at_long_wavelengths": 2.31, "electronic_permittivity": 5.33, "refractive_index_at_589_nm": 2.45, "refractive_index_at_589_nm_by_polarisation": {"across c": 2.51, "along c": 2.32}, "birefringence_at_long_wavelengths": 0.135, "birefringence_at_589_nm": 0.184, "abbe_number": 12, "onset_of_direct_absorption_at_1_per_μm_eV": 3.12, "onset_above_band_gap_eV": 0.27, "onset_of_direct_absorption_at_10_per_μm_eV": 3.78, "direct_absorption_at_589_nm_per_μm": 0, "efficiency_of_an_ideal_solar_cell_0.5_μm_thick_by_direct_absorption_percent": 2.9}, "structure": {"cell": {"a": 5.025, "c": 5.607}, "sites": [["Ba", "1a", 0, 0, 0], ["V", "2d", "1/3", "2/3", 0.5], ["O", "6k", 0.4213, 0, 0.3037]], "relaxed_in": "r²SCAN", "starting_structure": "a calculated one from the Alexandria database"}, "ground_state": {"method": "r²SCAN", "program": "dft", "energy_above_hull_meV_per_atom": 94, "magnetic_order": "none"}, "notes_on_the_results": {"notes": ["Every transition is moved up by 1.05 eV, which makes the least direct gap 3.12 eV, as in HSE06. The band gap in HSE06 is 2.85 eV, and without phonons nothing is absorbed between the two.", "The transition across r²SCAN's least direct gap, at a point near k = (0.66, −0.31, 0.12), is weak: its Kane energy 2|p|²/m is 0.34 eV, as a mean over polarisations (0.52 across c and 0.00 along c). That is summed over the 2 transitions within about 0.03 eV of the lowest. No transition at that point up to 3.0 eV higher has a mean Kane energy of 1 eV.", "Some polarisation reaches 1 per μm at 3.12 eV, and at 3.47 eV all of them do, a spread of 0.36 eV. By axis, it is first reached at 3.12 eV across c and 3.47 eV along c.", "Up to 10 eV, the mean ε₂, smoothed by 0.1 eV, has peaks of 7.5 at 4.9 eV and 9.1 at 7.7 eV.", "Sunlight (AM1.5G) offers 2.7 mA/cm² above the band gap of 2.85 eV, of which a film 500 nm thick on a mirror, with no reflection at its front, absorbs 1.2 by direct transitions. With only the radiative loss of a perfect absorber with that gap, a film's efficiency would be 2.9%.", "The remaining notes are on the crystal's structure and ground state.", "The crystal lies 94 meV per atom above another structure of this formula, one from the Materials Project in space group C222."]}, "run_times": {"this_property": ["HSE06 single point with band energies (9 atoms, 81 k-points, bands at 6 k-points): 20 s on 16 vCPUs (AMD EPYC).", "r²SCAN single point with independent-particle optics (9 atoms, 150 k-points, 75-point k-mesh for the optics, 79 bands, k·p interpolation between the k-points): 33 s on 4 vCPUs (AMD EPYC).", "r²SCAN single point with independent-particle optics (9 atoms, 150 k-points, 1 k-point for the optics, 29 empty bands): 9 s on 4 vCPUs (AMD EPYC).", "Together these used 8.1 vCPU-minutes."]}}